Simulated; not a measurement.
{"subject": "Diffusion of one Si adatom on Ag(110)", "series": ["Adatoms on Ag(110), in which the adatom changes", "Si adatoms on metals' fcc (110) faces, in which the substrate's metal changes"], "substrate": "The cell has Ag₈₄ and one adatom, in 11.53 × 12.23 Å at 90°, and is 24.1 Å high. It was cut from the fcc crystal (a = 4.077 Å in r²SCAN+rVV10), with close-packed rows along x, and its lowest 36 atoms are held. The clean slab was relaxed in each semilocal method, also from one random shake, which found nothing lower by over 0.02 eV. No other reconstruction was tried, whatever the real face does.", "method": {"r²SCAN+rVV10": "Plane-wave PAW in the DFT code, with a cutoff of 450 eV (the middle of a smooth one), 3 × 3 k-points centred on Γ, Gaussian smearing of 0.15 eV extrapolated to zero, and a dipole correction. Sites and saddles were run without spin, unless a test of each found a lower magnetic state. Each site and saddle is converged to 0.03 eV/Å on DFT's own forces, and each saddle's DFT curvature along its path is negative or nearly zero, unless a doubt says otherwise. Forces had an SCF tolerance of 1e-6 eV an atom, which is looser than the default. Each energy had the default, and the program's search for lower electronic states.", "PBEsol": "Converged in the same way at its own lattice constant (-0.6%), with a cutoff of 420 eV. Its points began at r²SCAN+rVV10's, and it had no search of its own for other sites or paths.", "RPBE": "Converged in the same way at its own lattice constant (+3.3%), with a cutoff of 420 eV. Its points began at r²SCAN+rVV10's, and it had no search of its own for other sites or paths.", "search": "The learned potential PET-MAD-S v1.6.0, corrected to this case's 17 r²SCAN+rVV10 points, proposed the structures. From 7 unlike places it found 1 site and traced 2 paths between sites, and 2 exchanges with one surface atom, of which DFT followed the lowest if it came within about 0.6 eV of the hops. Every energy here is DFT's, but which sites a saddle joins, and the stability of each point in other directions, rest on that corrected potential.", "left_out": "The energies have no zero-point or thermal part, and no spin–orbit coupling. The cell is neutral, and the surface has no defects but those named."}, "known_errors": ["Against 87 measured barriers on flat faces, mostly of metals, r²SCAN+rVV10's median error is 26% (0.08 eV), more often too high than too low, which misses our mark of 20%. Between cases that share an adatom or a substrate and differ by over 0.1 eV, it has the right order in 169 of 186 pairs, with a mean error of 47% of the mean difference. The measurements have errors too, and those of different laboratories sometimes differ severalfold. On the 67 that all three have, the median errors are 25% in r²SCAN+rVV10, 26% in PBEsol and 19% in RPBE.", "Against 26 measured adsorption energies of metal atoms, nearly all on metals, r²SCAN+rVV10's median error is 26% (0.53 eV; always guessing the measured median gives 15%), and it binds too strongly in 21. That misses our mark of 10%.", "A harder search from other starts, begun on another potential, was made for 24 random cases of this sort. It changed none of 31 barriers by over 0.03 eV, and 2 more had a value in only one of the searches. Rearranged structures are only met by chance, and it met one over 0.1 eV below the usual search's lowest in 1 of those cases. In one its lowest site was 1.6 eV (20%) higher.", "In 15 random cases on flat metals, two more layers with a finer k-mesh and more vacuum changed barriers by a mean of 0.01 eV (2% of their mean size) and at most 0.03 eV, and adsorption energies by a mean of 0.04 eV (1% or less of their mean size) and at most 0.14 eV. In 1 case the larger cell gave no barrier. In one more the two cells' lowest sites were unlike structures, 2.8 eV apart.", "In 11 random cases on flat metals, a wider cell changed barriers by a mean of 0.01 eV (3% of their mean size) and at most 0.07 eV, and adsorption energies by a mean of 0.04 eV (1% of their mean size) and at most 0.11 eV. In one more the two cells' lowest sites were unlike structures, 1.1 eV apart."], "meanings": "An adsorption energy is from the clean slab and the free atom, and is negative where the atom binds. A barrier for hopping is the highest saddle on the lowest route that was found from the adatom's lowest site to a copy of it, less that site's energy. A structure counts as rearranged, and not as a site, if an atom of the slab has left its place, or if the adatom lies over 2 Å below where it would touch the slab from above (by covalent radii). In an exchange the adatom takes a surface atom's place, and that atom becomes the adatom. Its barrier also counts from the lowest site.", "energies_eV": {"barrier for hopping, in the easiest direction": {"r²SCAN+rVV10": 0.297, "PBEsol": 0.315, "RPBE": 0.261}, "barrier for hopping, in any other direction": {"r²SCAN+rVV10": 1.297, "PBEsol": 1.351, "RPBE": 1.089}, "barrier for exchange with a surface atom": {"r²SCAN+rVV10": 0.284, "PBEsol": 0.301, "RPBE": 0.216}, "adsorption energy": {"r²SCAN+rVV10": -4.271, "PBEsol": -4.623, "RPBE": -3.553}}, "agreement_between_methods": ["The barrier for hopping spans 0.054 eV among these 3 methods, or 19% of their mean size.", "The adsorption energy spans 1.070 eV among these 3 methods, or 26% of their mean size.", "Of the easiest hop and exchange, exchange is lower in RPBE, while the two lie within 0.02 eV in r²SCAN+rVV10 and PBEsol.", "They agree on the sign of each energy that more than one of them gives."], "rates_per_second": {"about": "At 25, 100, 250 and 400 °C, for crossing one copy of that saddle from the site that its barrier counts from, by transition-state theory with no tunnelling or recrossing. Every method takes r²SCAN+rVV10's prefactors, which treat the adatom alone, on a held slab, as a quantum harmonic oscillator. The prefactors haven't been checked against measurements, and an error of 0.1 eV in a barrier changes a rate 49-fold at 25 °C and 5.6-fold at 400 °C.", "hopping, in the easiest direction": {"prefactor": "3.6e12, 3.6e12, 3.6e12, 3.6e12 (from vibrations of 4.4, 6.4 and 6.8 THz at the site, and 6.1 and 8.7 THz across the saddle)", "r²SCAN+rVV10": "3.4e7, 3.5e8, 4.9e9, 2.1e10", "PBEsol": "1.7e7, 2.0e8, 3.3e9, 1.6e10", "RPBE": "1.4e8, 1.1e9, 1.1e10, 4.0e10", "fastest_over_slowest": "8.2, 5.4, 3.3, 2.5"}, "hopping, in any other direction": {"prefactor": "3.0e12, 3.0e12, 3.0e12, 3.0e12 (from vibrations of 4.4, 6.4 and 6.8 THz at the site, and 7.8 and 7.9 THz across the saddle)", "r²SCAN+rVV10": "3.6e-10, 9.2e-6, 9.7e-1, 5.9e2", "PBEsol": "4.4e-11, 1.7e-6, 2.9e-1, 2.3e2", "RPBE": "1.2e-6, 5.9e-3, 9.8e1, 2.1e4", "fastest_over_slowest": "2.7e4, 3.5e3, 3.3e2, 92"}, "exchange with a surface atom": {"prefactor": "3.6e12, 3.6e12, 3.6e12, 3.6e12 (assumed to be that for hopping in the easiest direction, so these rates may be tenfold off or more)", "r²SCAN+rVV10": "5.6e7, 5.2e8, 6.6e9, 2.7e10", "PBEsol": "2.9e7, 3.1e8, 4.5e9, 2.0e10", "RPBE": "8.0e8, 4.3e9, 3.0e10, 8.6e10", "fastest_over_slowest": "27, 14, 6.6, 4.3"}}, "routes_in_r²SCAN+rVV10": {"barrier for hopping, in the easiest direction": "The route runs along the close-packed rows. On the corrected potential the route has 1 move, of 2.9 Å, and advances by (2.9, 0.0) Å.", "barrier for hopping, in any other direction": "The route runs across the close-packed rows. On the corrected potential the route has 1 move, of 4.1 Å, and advances by (0.0, -4.1) Å.", "barrier for exchange with a surface atom": "On the corrected potential the Ag atom that is pushed out ends 4.5 Å from where the adatom was, across the close-packed rows."}, "sites_and_saddles_in_r²SCAN+rVV10": {"lowest site": {"place": "a hollow of the trough", "nearest_neighbours_A": "1 Ag at 2.54, 3 Ag at 2.59, 1 Ag at 2.60", "height_over_the_clean_slab's_outermost_atom_A": 0.99, "most_displaced_atom_of_the_slab": "Ag, by 0.23 Å", "adatom's_Bader_charge_e": 0.13, "adatom's_Hirshfeld_moment_muB": 0.0, "change_in_the_work_function_eV": 0.23, "atoms_around_the_adatom_A": "Si 0.00 0.00 0.00; Ag 0.00 0.00 -2.54; Ag -1.44 1.96 -0.92; Ag -1.44 -1.95 -0.92; Ag 1.44 -1.95 -0.92; Ag 1.44 1.95 -0.92; Ag -2.89 0.00 -2.34; Ag 2.90 0.00 -2.34"}, "saddle of the hop in the easiest direction": {"energy_over_the_lowest_site_eV": 0.297, "place": "a long bridge, in the trough", "nearest_neighbours_A": "2 Ag at 2.42, 2 Ag at 2.64", "height_over_the_clean_slab's_outermost_atom_A": 0.9, "most_displaced_atom_of_the_slab": "Ag, by 0.25 Å", "adatom's_Bader_charge_e": 0.21, "adatom's_Hirshfeld_moment_muB": 0.0, "change_in_the_work_function_eV": 0.18, "adatom's_rough_share_of_the_motion_along_the_path": 0.79, "atoms_around_the_adatom_A": "Si 0.00 0.00 0.00; Ag 0.00 -2.28 -0.82; Ag 0.00 2.28 -0.83; Ag -1.43 0.00 -2.22; Ag 1.44 0.00 -2.22; Ag -2.86 -2.04 -0.88; Ag -2.86 2.04 -0.88; Ag 2.86 2.04 -0.88; Ag 2.86 -2.04 -0.88"}, "saddle of the hop in another direction": {"energy_over_the_lowest_site_eV": 1.297, "place": "a short bridge, on a row", "nearest_neighbours_A": "2 Ag at 2.34", "height_over_the_clean_slab's_outermost_atom_A": 1.6, "most_displaced_atom_of_the_slab": "Ag, by 0.25 Å", "adatom's_Bader_charge_e": 0.4, "adatom's_Hirshfeld_moment_muB": 0.0, "change_in_the_work_function_eV": 0.19, "adatom's_rough_share_of_the_motion_along_the_path": 0.9, "atoms_around_the_adatom_A": "Si 0.00 0.00 0.00; Ag -1.69 0.00 -1.62; Ag 1.69 0.00 -1.62; Ag 0.00 1.98 -2.84; Ag 0.00 -1.98 -2.84; Ag -1.44 4.06 -1.59; Ag 1.44 4.06 -1.59; Ag -1.44 -4.06 -1.59; Ag 1.44 -4.06 -1.59; Ag -2.91 2.08 -2.96"}, "saddle of the exchange": {"energy_over_the_lowest_site_eV": 0.284, "nearest_neighbours_A": "1 Ag at 2.44, 1 Ag at 2.49, 1 Ag at 2.59, 1 Ag at 2.69, 1 Ag at 2.72", "height_over_the_clean_slab's_outermost_atom_A": 0.66, "most_displaced_atom_of_the_slab": "Ag, by 0.99 Å, with its neighbours 1 Si at 2.44, 1 Ag at 2.72, 1 Ag at 2.77, 1 Ag at 2.90, 1 Ag at 2.97, 1 Ag at 3.20 Å", "adatom's_Bader_charge_e": 0.18, "adatom's_Hirshfeld_moment_muB": 0.0, "change_in_the_work_function_eV": 0.14, "adatom's_rough_share_of_the_motion_along_the_path": 0.44, "atoms_around_the_adatom_A": "Si 0.00 0.00 0.00; Ag -0.57 -2.37 -0.12; Ag 1.04 0.55 -2.19; Ag -0.45 2.48 -0.60; Ag -1.85 0.40 -1.90; Ag 2.21 -1.46 -0.61; Ag 2.43 2.50 -0.65; Ag -3.32 -1.62 -0.62; Ag -0.45 -1.56 -3.43"}, "end of the exchange": {"nearest_neighbours_A": "1 Ag at 2.52, 1 Ag at 2.62, 1 Ag at 2.64, 1 Ag at 2.65, 1 Ag at 2.73, 1 Ag at 2.74, 1 Ag at 2.92, 1 Ag at 3.00", "height_over_the_clean_slab's_outermost_atom_A": -0.19, "most_displaced_atom_of_the_slab": "Ag, by 2.28 Å, with its neighbours 1 Si at 2.52, 1 Ag at 2.69, 1 Ag at 2.76, 1 Ag at 2.84, 1 Ag at 3.09 Å", "place": "in the place of the atom that it pushed out", "adatom's_Bader_charge_e": 0.1, "adatom's_Hirshfeld_moment_muB": 0.0, "change_in_the_work_function_eV": -0.03, "atoms_around_the_adatom_A": "Si 0.00 0.00 0.00; Ag -0.97 -1.94 1.28; Ag 1.35 1.94 -1.12; Ag -0.09 -0.13 -2.64; Ag -1.50 1.89 -1.10; Ag 2.72 -0.11 0.22; Ag 1.30 -2.16 -1.08; Ag -2.90 -0.16 0.22; Ag -1.56 -2.19 -1.33; Ag 2.80 -0.13 -2.62; Ag -2.99 -0.11 -2.64; Ag -0.08 4.01 0.19"}}, "clean_surface": {"work_function_eV": {"r²SCAN+rVV10": 4.19, "PBEsol": 4.29, "RPBE": 3.98}, "top_layer's_d_band_centre_from_the_Fermi_level_eV": {"r²SCAN+rVV10": {"Ag": -4.32}}}, "free_atom": {"moment_muB": {"r²SCAN+rVV10": 2.0, "PBEsol": 2.0, "RPBE": 2.0}}, "run_times": ["r²SCAN+rVV10 relaxation of a bulk metal in the DFT code (1 atoms): 8 s on 8 vCPUs (AMD EPYC).", "r²SCAN+rVV10 relaxation of a clean slab (84 atoms): 518 s on 16 vCPUs (AMD EPYC).", "search for sites and paths on the learned potential PET-MAD-S v1.6.0 (85 atoms): 174 s on 8 vCPUs (Intel Xeon).", "r²SCAN+rVV10 single points that steer the search in the DFT code, 2 runs (85 atoms): 17 to 20 s each on one H100.", "search for sites and paths on the learned potential PET-MAD-S v1.6.0, corrected to the DFT points so far, 2 runs (85 atoms): 298 to 344 s each on 8 vCPUs (AMD EPYC, Intel Xeon).", "r²SCAN+rVV10 points that settle a minimum, and its search for lower states, in the DFT code, 2 runs (85 atoms): 39 to 41 s each on one H100.", "r²SCAN+rVV10 points that settle a saddle, and its search for lower states, in the DFT code, 3 runs (85 atoms): 49 to 53 s each on one H100.", "r²SCAN+rVV10 single point of a clean slab, with the search for lower states, in the DFT code (84 atoms): 584 s on 16 vCPUs (AMD EPYC).", "r²SCAN+rVV10 states of a free atom in the DFT code (1 atoms): 172 s on 8 vCPUs (AMD EPYC).", "r²SCAN+rVV10 single points for the adatom's vibrations in the DFT code, 3 runs (85 atoms): 28 to 33 s each on one H100.", "PBEsol relaxation of a bulk metal in the DFT code (1 atoms): 8 s on 8 vCPUs (AMD EPYC).", "PBEsol relaxation of a clean slab, 2 runs (84 atoms): 24 to 316 s each on 16 vCPUs (AMD EPYC).", "PBEsol single point of a clean slab, with the search for lower states, in the DFT code (84 atoms): 492 s on 16 vCPUs (AMD EPYC).", "PBEsol states of a free atom in the DFT code (1 atoms): 39 s on 8 vCPUs (AMD EPYC).", "PBEsol points that settle a minimum, and its search for lower states, in the DFT code (85 atoms): 41 s on one H100.", "PBEsol points that settle a saddle, and its search for lower states, in the DFT code, 3 runs (85 atoms): 37 to 44 s each on one H100.", "RPBE relaxation of a bulk metal in the DFT code (1 atoms): 8 s on 8 vCPUs (AMD EPYC).", "RPBE relaxation of a clean slab, 2 runs (84 atoms): 24 to 328 s each on 16 vCPUs (AMD EPYC).", "RPBE single point of a clean slab, with the search for lower states, in the DFT code (84 atoms): 362 s on 16 vCPUs (AMD EPYC).", "RPBE states of a free atom in the DFT code (1 atoms): 31 s on 8 vCPUs (AMD EPYC).", "RPBE points that settle a minimum, and its search for lower states, in the DFT code (85 atoms): 31 s on one H100.", "RPBE points that settle a saddle, and its search for lower states, in the DFT code, 3 runs (85 atoms): 30 to 76 s each on one H100."]}